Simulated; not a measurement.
{"formula": "VNi2P2", "space_group": "P-3m1", "property": "magnetic ordering temperature, exchange couplings and magnons", "method": {"name": "r²SCAN linear response, with a classical Monte Carlo", "program": "The DFT code and UppASD 6.0.2"}, "notes": ["The spins are turned slightly, with all the electrons free to relax, and the energy is mapped on E = −Σ J e·e over pairs of unit vectors, so a positive J favours parallel spins.", "The model leaves out anisotropy, which can hold a collinear order against a small gain.", "The Curie–Weiss temperature is much rougher than an ordering temperature, and can have the wrong sign where couplings compete.", "A coupling's neighbours are the number of such pairs that an atom of its first site has, on average.", "The remaining notes are on the crystal's structure and ground state.", "r²SCAN can give a metal moments that are too large, or that the real one lacks, and can choose the wrong order."], "caution": "Some of these results are doubtful; see the notes after them.", "structure": {"cell": {"a": 3.638, "c": 5.583}, "sites": [["V", "1a", 0, 0, 0], ["Ni", "2d", "1/3", "2/3", 0.3487], ["P", "2d", "1/3", "2/3", 0.7506]], "relaxed_in": "r²SCAN", "starting_structure": "a calculated one from the Alexandria database"}, "values": {"neel_temperature_K": null, "mean_field_temperature_K": null, "curie_weiss_temperature_K": -77, "model_keeps_the_order": false, "magnon_bandwidth_meV": null, "mean_spins_by_hirshfeld_partitioning_μB": {"V": 1.23}, "chief_couplings": [{"pair": "V–V", "distance_Å": 3.64, "neighbours": 2, "spins": "parallel", "J_meV": 1.18}, {"pair": "V–V", "distance_Å": 3.64, "neighbours": 4, "spins": "opposed", "J_meV": -0.22}, {"pair": "V–V", "distance_Å": 5.58, "neighbours": 2, "spins": "opposed", "J_meV": -1.91}, {"pair": "V–V", "distance_Å": 6.3, "neighbours": 2, "spins": "parallel", "J_meV": 1.23}, {"pair": "V–V", "distance_Å": 6.3, "neighbours": 4, "spins": "opposed", "J_meV": 0.56}, {"pair": "V–V", "distance_Å": 6.66, "neighbours": 8, "spins": "parallel", "J_meV": 1.71}, {"pair": "V–V", "distance_Å": 6.66, "neighbours": 4, "spins": "opposed", "J_meV": 1.2}, {"pair": "V–V", "distance_Å": 8.42, "neighbours": 12, "spins": "33% opposed", "J_meV": {"from": -2.06, "to": -1.13}}, {"pair": "V–V", "distance_Å": 9.17, "neighbours": 12, "spins": "opposed", "J_meV": -1.12}]}, "ground_state": {"method": "r²SCAN", "program": "dft", "energy_above_hull_meV_per_atom": 68, "magnetic_order": "antiferromagnetic"}, "notes_on_the_results": {"notes": ["In this calculation it is a metal. The spins of V are given the atoms' own moments, by Hirshfeld's partitioning, since the DFT code's figure for the moment that turns with each is much smaller, or of the other sign. The magnons depend on that choice, and are rough.", "All of one atom's couplings add up to: V +25.3 meV. In such a sum each counts as positive where it favours this order. The model fades them out between 12 and 24 Å, and each sum is of the faded ones, though the chief couplings are given whole. Pairs that the crystal's symmetry relates have different couplings in this order, which no Heisenberg model on a rigid lattice would give. One cause may be that the order strains the cell, so that the pairs' lengths differ from those listed by up to 0.05 Å. The couplings are therefore averaged, and then add up to: V +14.8 meV. In the model, parallel spins lie 17 meV per spin above this order, with the structure held.", "Cooled in UppASD, the model ends in a spiral or canted state, 7.4 meV per spin below this order. That gain is 49.9% of the cooled state's energy. In that state the V–V pairs at 8.42 Å that are parallel in this order have a mean cosine of −1.00, and the V–V pairs at 9.17 Å that are opposed in this order have a mean cosine of +0.50. That is for the averaged couplings. With those that were calculated, a small turn lowers this order's energy markedly, so a canted state or another order may lie lower.", "In a classical Monte Carlo (UppASD) the cooled state orders at 95 K, against 114 K in mean field. Since that state isn't the collinear order that was calculated, neither of its temperatures is given as a value. Couplings from small turns may not hold so far from the calculated order, so they suggest only that turning some spins would lower it.", "The response is on a k-mesh of 784 points, with a smearing of 0.1 eV.", "A metal's distant couplings converge slowly. In our test on 142 metals of up to 16 atoms, by the force theorem, a k-mesh 1.5 times as fine, with the couplings faded out by 36 Å, changed the mean-field temperature by a median 1%. It changed those stiffnesses and magnon speeds that we would give as values by a median 3%, and one in ten by over 14%, and it reversed the order's stability against small turns in 9 of the metals.", "The remaining notes are on the crystal's structure and ground state.", "A non-collinear magnetic order, of which none was calculated, is likely to be lower.", "In its magnetic order, a distortion strains the crystal by up to 0.7%, which is averaged out in the structure that is given."]}, "run_times": {"this_property": ["r²SCAN single point (10 atoms, 120 k-points, spin-polarised, light settings): 5 s on 4 vCPUs (AMD EPYC).", "r²SCAN single point with exchange couplings (10 atoms, 784 k-points, spin-polarised): 8.9 min on 16 vCPUs (Intel Xeon).", "UppASD, classical Heisenberg Monte Carlo temperature scan with the model's ground state (2 spins and 914 couplings per cell, supercells of some thousands of spins): 9.5 min on 2 vCPUs (AMD EPYC).", "Together these used 2.7 vCPU-hours."]}}